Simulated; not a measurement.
{"formula": "C6H7BrO3", "space_group": "P2_12_12_1", "property": "effective masses", "method": {"name": "r²SCAN+rVV10 without spin–orbit coupling or phonons, as the bare bands' conductivity masses, averaged over each edge's carriers at 300 K", "program": "The DFT code and BoltzTraP2 26.3.1"}, "notes": ["A carrier's mass is the harmonic mean over directions.", "The distance to the next band is the least at one k-point, among the states within 0.1 eV of the edge.", "A density-of-states mass gives the effective density of states at 300 K, and can lie under the conductivity mass where a band isn't parabolic.", "The remaining notes are on the crystal's structure and ground state.", "In a crystal of molecules, the gap in r²SCAN+rVV10 was typically 35 to 45% narrower than by G₀W₀ in our tests."], "caution": "Some of these results are doubtful; see the notes after them.", "values": {"electron_mass_mₑ": 2.5, "electron_masses_by_direction_mₑ": {"along c": 1.6, "along b": 2.4, "along a": 8.0}, "electron_density_of_states_mass_mₑ": 2.9, "effective_density_of_conduction_states_at_300_K_per_cm3": 1.2e+20, "conduction_bottom_at": "Γ", "distance_to_the_next_conduction_band_eV": 0.0, "hole_mass_mₑ": 7.3, "hole_masses_by_direction_mₑ": {"along c": 6.0, "along a": 6.6, "along b": 11}, "hole_density_of_states_mass_mₑ": 5.6, "effective_density_of_valence_states_at_300_K_per_cm3": 3.3e+20, "valence_top_at": "Γ", "distance_to_the_next_valence_band_eV": 0.0}, "structure": {"cell": {"a": 6.341, "b": 8.372, "c": 12.366}, "sites": [["C", "4a", 0.0235, 0.1794, 0.1755], ["C", "4a", 0.0422, 0.5949, 0.4089], ["C", "4a", 0.1025, 0.4437, 0.8282], ["C", "4a", 0.1147, 0.7229, 0.2307], ["C", "4a", 0.1725, 0.3553, 0.7331], ["C", "4a", 0.2374, 0.4643, 0.9278], ["H", "4a", 0.0653, 0.9589, 0.6573], ["H", "4a", 0.0922, 0.2513, 0.3917], ["H", "4a", 0.0552, 0.3065, 0.6779], ["H", "4a", 0.1363, 0.8533, 0.23], ["H", "4a", 0.1842, 0.2231, 0.1806], ["H", "4a", 0.1672, 0.3969, 0.9949], ["H", "4a", 0.1613, 0.6483, 0.0226], ["O", "4a", 0.0158, 0.6733, 0.132], ["O", "4a", 0.1795, 0.5268, 0.7352], ["O", "4a", 0.2369, 0.6296, 0.9536], ["Br", "4a", 0.1533, 0.0412, 0.9791]], "relaxed_in": "r²SCAN+rVV10", "starting_structure": "a measured one from the Crystallography Open Database"}, "ground_state": {"method": "r²SCAN+rVV10", "program": "dft", "energy_above_hull_meV_per_atom": 347, "magnetic_order": "none"}, "notes_on_the_results": {"notes": ["The remaining notes are on the crystal's structure and ground state.", "Its volume ends 5% smaller than in the measured structure from which it began. The calculation leaves out thermal and zero-point expansion."], "on_the_method": {"known_error": "We have no test on crystals of molecules or on bands as narrow as its holes', whose masses depend strongly on the functional, and whose real carriers often hop as small polarons."}}, "run_times": {"this_property": ["r²SCAN+rVV10 single point with band energies, 6 runs (68 atoms, 18 k-points): from 14 s (bands at 24 k-points) to 2.3 min (bands at 248 k-points) on 16 vCPUs, summing to 8.4 min.", "BoltzTraP2, band interpolation and Boltzmann transport (68 atoms, 10 bands, 430 irreducible k-points): 7 s on 4 vCPUs (Intel Xeon).", "Together these used 2.3 vCPU-hours."]}}